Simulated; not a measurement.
{"formula": "BaCaZnP2", "space_group": "Cmc2_1", "property": "effective masses", "method": {"name": "r²SCAN+rVV10 without spin–orbit coupling or phonons, as the bare bands' conductivity masses, averaged over each edge's carriers at 300 K", "program": "The DFT code and BoltzTraP2 26.3.1"}, "notes": ["A carrier's mass is the harmonic mean over directions.", "The distance to the next band is the least at one k-point, among the states within 0.1 eV of the edge.", "Coordinates of k are in the reciprocal axes of the conventional cell."], "caution": "Some of these results are doubtful; see the notes after them.", "values": {"electron_mass_mₑ": 0.51, "electron_masses_by_direction_mₑ": {"along c": 0.34, "along a": 0.36, "along b": 4.0}, "electron_density_of_states_mass_mₑ": 1.2, "effective_density_of_conduction_states_at_300_K_per_cm3": 3.2e+19, "conduction_bottom_at": "near k = (0.46, 0.97, 0)", "distance_to_the_next_conduction_band_eV": 1.13, "hole_mass_mₑ": 0.45, "hole_masses_by_direction_mₑ": {"along a": 0.19, "along b": 1.4, "along c": 1.4}, "hole_density_of_states_mass_mₑ": 0.66, "effective_density_of_valence_states_at_300_K_per_cm3": 1.3e+19, "valence_top_at": "Γ", "distance_to_the_next_valence_band_eV": 0.42}, "structure": {"cell": {"a": 4.092, "b": 16.734, "c": 7.714}, "sites": [["Ba", "4a", 0, 0.0346, 0], ["Ca", "4a", 0, 0.2097, 0.3336], ["Zn", "4a", 0, 0.3695, 0.094], ["P", "4a", 0, 0.174, 0.717], ["P", "4a", 0, 0.4152, 0.8068]], "relaxed_in": "r²SCAN+rVV10", "starting_structure": "a calculated one from the Open Quantum Materials Database"}, "ground_state": {"method": "r²SCAN+rVV10", "program": "dft", "energy_above_hull_meV_per_atom": 91, "magnetic_order": "none"}, "notes_on_the_results": {"notes": ["The gap of these bands, 0.22 eV, is well under HSE06's with spin–orbit coupling, 0.63, so a light band's mass is probably too light.", "The remaining notes are on the crystal's structure and ground state.", "The crystal lies 91 meV per atom above another structure of this formula, one from OQMD in space group Cmc2_1 too but with its atoms arranged differently.", "In r²SCAN+rVV10, a gap as narrow as this crystal's is often half the real one, or less."], "on_the_method": {"known_error": "These bands' gap is far from HSE06's, which our tests don't cover, and a light band's mass can then be off by a factor of two or more."}}, "run_times": {"this_property": ["r²SCAN+rVV10 single point with band energies, 6 runs (10 atoms, 80 k-points): from 10 s (bands at 51 k-points) to 17 s (bands at 320 k-points) on 16 vCPUs (AMD EPYC), summing to 82 s.", "r²SCAN+rVV10 single point with band energies (10 atoms, 80 k-points, bands at 1 k-point): 15 s on 4 vCPUs (AMD EPYC).", "BoltzTraP2, band interpolation and Boltzmann transport (10 atoms, 3 bands, 605 irreducible k-points): 24 s on 4 vCPUs (AMD EPYC).", "Together these used 24 vCPU-minutes."]}}